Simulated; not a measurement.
{"formula": "MgGa2SnN4", "space_group": "I-42m", "property": "barrier to an ion's migration", "of": {"ion": "Mg", "charge": 2, "mechanism": "interstitial", "path": "the easiest"}, "method": {"name": "HSE06 in a supercell, on paths from nudged elastic bands in the learned potential PET-MAD", "program": "The DFT code, with UPET 0.3.1 and ASE 3.30 for the paths", "known_error": "In our tests on 21 barriers of charged defects in insulators, nearly all of them vacancies, HSE06 missed the measured one by 0.16 eV on average and was too low in 17, where r²SCAN missed by 0.13 eV."}, "notes": ["The barrier is the least energy, above the lowest form of one isolated interstitial, at which the hops that were found join into an endless path. The energy to make the interstitial, its binding to other defects, and zero-point motion are left out.", "The supercell has 64 atoms and repeats every 9.3 Å, with the crystal's lattice held. The interstitial is made by adding Mg²⁺, against a uniform background charge, so no polaron goes with it. The lattice is r²SCAN's, and HSE06's own could give another barrier. The potential has no notion of charge, so its own energies may be those of another charge.", "The potential's own figures, the hops' lengths and the size corrections come from structures that the learned potential PET-MAD relaxed and DFT didn't. The potential was trained on r²SCAN, and has no notion of charge.", "Each energy has its own size correction, for the strain between the defect and its periodic copies, which the potential finds in a cell of 320 atoms.", "HSE06 samples the supercell's whole zone with one special k-point.", "The search follows a limited number of forms and hops, and can miss a lower path.", "Fixed settings of the search for hops, unless a run says otherwise: BFGS relaxes the defect's forms to 0.015 eV/Å or for 150 steps, whichever comes first. Each hop is first relaxed halfway along, in up to 5 of the roomiest ways past the atoms in between. Only hops that may bear on a barrier, and a few more, get a band, by one of those ways. Another way gets one only if its middle lies below that band's top, so a lower way can be missed. A band starts with 5 to 9 images between its ends, and has springs of 1 eV/Å² and the improved tangent. FIRE moves it to 0.3 eV/Å or for 25 steps, and then, with its top image climbing and looser limits for the others, to 0.04 eV/Å or for 80 steps. A band that passes a resting place is split there. A top image that hasn't settled is then moved on its own, by BFGS. A hop is given up if its ends relax to other places, if over 0.12 eV/Å is left on its top image, or if an atom jumps over 2.2 Å between images. In a larger cell BFGS relaxes each form and saddle to 0.01 eV/Å or for 110 steps, with a saddle kept from moving along its unstable mode, or along its band if none is found. It counts as lost there if its fastest atom's distance to one of its 4 nearest neighbours changes by over 0.3 Å. Any band still running 120 minutes into the search is stopped, and so is any relaxation at 180 minutes.", "Fixed settings of the denser bands in PET-MAD: up to 12 hops that still have no saddle, and may decide the easiest path or the barrier that was asked for, get such bands from two starts, and keep the lower. Those have 7 to 35 images between their ends, whatever number the run has set, and springs of 5 eV/Å². FIRE moves them whole for up to 250 steps, and only then do their top images climb, by BFGS. They are given up 220 minutes into the search, and in this potential the search's other two limits on time are 180 minutes longer than usual.", "Fixed settings of DFT's correction of a hop: it takes up to 10 quasi-Newton steps, which start from the potential's force constants and move no atom over 0.2 Å. They end once the next is predicted to change the energy by under 0.02 eV, or 0.06 after the last that is allowed, and that change is added. A saddle whose first forces reach 0.15 eV/Å (rms) is also tested by a step off it, if any step is left. HSE06 takes its own such steps after the semilocal functional's, from that one's geometry and force constants wherever it has settled the cell.", "The values leave out spin–orbit coupling.", "The remaining notes are on the crystal's structure and ground state.", "The gap in r²SCAN is typically 20 to 30% too narrow, by our tests."], "structure": {"cell": {"a": 4.642, "c": 9.333}, "sites": [["Mg", "2a", 0, 0, 0], ["Ga", "4d", 0, 0.5, 0.25], ["Sn", "2b", 0, 0, 0.5], ["N", "8i", 0.2499, 0.2499, 0.1336]], "relaxed_in": "r²SCAN", "starting_structure": "a calculated one from the Alexandria database"}, "values": {"barrier_eV": 2.26, "hops_calculated_in_DFT": [{"between": "two like interstitial sites", "length_Å": 3.29, "saddle_above_the_lowest_form_eV": 2.26}, {"between": "two like interstitial sites", "length_Å": 4.64, "direction": "along a", "saddle_above_the_lowest_form_eV": 2.47}], "neighbours_of_the_moving_ion": {"at_the_limiting_saddle": "3 N at 1.88 to 2.08 Å and 2 Ga at 2.31 to 2.35 Å", "nearest_other_atom_there": "Sn at 2.51 Å", "nearest_N_there_had_they_not_moved": "1.61 to 2.21 Å"}, "size_correction_in_the_barrier_eV": -0.24, "by_the_learned_potential_alone": {"barrier_eV": 2.24, "energies_along_the_limiting_hop_without_size_correction_eV": [0.0, 0.81, 1.8, 2.04, 2.27, 2.48, 2.04, 0.74, 0.0], "limiting_hop_bows_by_Å": 0.8}}, "ground_state": {"method": "r²SCAN", "program": "dft", "energy_above_hull_meV_per_atom": 44, "magnetic_order": "none"}, "notes_on_the_results": {"notes": ["As the potential relaxes it, without DFT, the interstitial is at (0.50, 0.50, 0.26), with 4 N at 1.92 to 1.98 Å, 4 Ga at 2.52 Å, 1 Sn at 2.64 Å and 1 Mg at 2.51 Å.", "The path that was followed crosses the crystal in the ab plane. With other hops, which only the potential followed here and puts no higher than the limiting one, a path crosses the crystal in all three directions.", "For comparison, r²SCAN by the DFT code puts the limiting saddle 2.19 eV above the same form of the interstitial, with the same correction for the cell's size, where HSE06 has 2.26. r²SCAN's forces were already small for the interstitial and the saddle, which it left as the potential had relaxed them.", "On the interstitial as the potential had relaxed it, HSE06 found forces of 0.14 eV/Å (rms), and took 1 step, which moved atoms by up to 0.02 Å. On the saddle as the potential had relaxed it, HSE06 found forces of 0.15 eV/Å (rms), and took 1 step, which moved atoms by up to 0.04 Å.", "Of 5 candidate hops, the potential has a finished band for each. With no correction for the cell's size, it has the limiting hop's top at 2.48 eV. The lowest hop that this calculation left to the potential is one in which 2 atoms move together, by 2.22 and 2.22 Å, with its top at 1.38 eV.", "HSE06's barrier was sought only for the easiest path. In the semilocal functional, the easiest path takes 2.19 eV, and joining hops into one network in all three directions takes 2.19 eV, by a calculation that rests partly on structures which only the potential relaxed.", "In the supercell the potential has 2.48 eV for the saddle that limits its own easiest path, and on the same structures, with no atom moved, a second potential, PET-OMat, has 2.31 eV."]}, "run_times": {"this_property": ["HSE06 single point, 7 runs: from 9 s (8 atoms, 75 k-points) to 39 s (65 atoms, 1 k-point, charged cell) on 16 vCPUs (AMD EPYC), summing to 3.5 min.", "The learned potential PET-MAD, relaxations and nudged elastic bands for an interstitial's hops, then single points of the smaller cell in PET-OMat (65 atoms, at least 5 paths, minima and saddles relaxed again with 321 atoms): 85 min on 16 vCPUs (AMD EPYC).", "The learned potential PET-MAD, finite-difference Hessian to precondition DFT's steps, 3 runs (65 atoms): 44 to 48 s each on 4 vCPUs (Intel Xeon), summing to 2.3 min.", "r²SCAN single point, 3 runs (65 atoms, 1 k-point, charged cell): 16 to 17 s each on 4 vCPUs (AMD EPYC), summing to 49 s.", "Together these used 24 vCPU-hours."]}}